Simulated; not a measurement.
{"conductor": "ZrN (rock salt)", "space_group": "Fm-3m (225)", "shape": "a free-standing (100) film", "atoms_in_the_bare_cut's_repeat": "Zr2N2", "nominal_thickness_nm_at_r²SCAN's_lattice": 0.46, "series": ["The (100) films of ZrN (rock salt)"], "about": "The ballistic conductance counts the channels that are open along the current, with the atoms at rest. It's the most that this perfect periodic structure could pass, with ideal contacts, and isn't a resistivity: a real line conducts far less once it's longer than a mean free path, and roughness can scatter its surface's states most.", "method": "Plane-wave PAW DFT in VASP, in r²SCAN, PBEsol, RPBE and PBEsol+SOC, at 450 eV, with the datasets N and Zr_sv, about 15 Å of vacuum and no dipole correction. The structure is r²SCAN's, and in PBEsol and RPBE it's scaled evenly to that method's own bulk volume, without being relaxed again. PBEsol+SOC adds spin–orbit coupling to PBEsol's converged potential, without further self-consistency. The self-consistent run, which gives the work function, has a Gaussian smearing of 0.06 eV, and k-points that span 60 Å or more. In its fixed potential we took the bands and their slopes at 282 k-points in r²SCAN, on a mesh that is 2 times as fine near the Fermi level. Our own script then continued each level linearly across its cell of that mesh, found the chemical potential at 300 K, and averaged the number of open channels over the electrons' energies. The bulk's values are calculated likewise, along the same direction. The nominal thickness is that of a layer that holds the conductor's atoms at the bulk's mean volume for an atom. The excess energy is at 0 K, over as much of the bulk crystal as its atoms make. 1 fΩ m² is 10⁻¹⁵ Ω m², and one quantum is 77.5 µS.", "structure_found_by": "It's a flat cut through the crystal. It keeps r²SCAN's bulk lattice along its plane, in the shortest repeat. PBEsol relaxed all its atoms, both as cut and from a shaken start with no symmetry. The shaken one ended no lower, to within 4 meV, so r²SCAN then relaxed the other. Longer repeats and other packings weren't searched, so it needn't be the lowest form, and a real film might reconstruct or break up. r²SCAN's relaxation has 0.1 eV of smearing, and k-points that span 40 Å or more. With those it also tried a start with parallel moments and one with mixed signs. No moment of 0.1 μB stayed that lowers the cell by 3 meV, so the final runs start with no spin.", "tests": "Our sums gave free electrons' exact conductance within 1% in one, two and three dimensions, but they can miscount at a node or a small gap, usually upwards, unless the mesh there is very fine. Several metals' bulk conductances are within about 1% of those that a second code, our DFT code, gave by another method, and CoSi's and CuAl2's within 3%. A finer mesh moved most tested bulks' by at most about 1%. In seven films, of Cu, Ru, Mo, NiAl, MoP, CoSi and NbAs, a cutoff of 600 eV, 5 Å more vacuum, denser k-points or a finer mesh for the bands moved r²SCAN's conductance by at most 1.1%, its excess energy by 0.4% and its work function by 0.03 eV (0.7%). ", "lab_check": "The conductance hasn't been checked against measurements. The work functions missed our check, on 24 clean faces of ten elements, in films of 1.5 nm or more, against Derry, Kern and Worth's recommended values (as arXiv:1902.07811 quotes them). On average r²SCAN's were 0.28 eV (5.9%) off, PBEsol's 0.20 eV (4.2%) and RPBE's 0.41 eV (8.7%), mostly too low, where our mark was 5%. Their changes between faces were 38 to 43% off, against a mark of 35%, though about 89% had the right sign.", "results": {"r²SCAN": {"ballistic_conductance_along": {"[011]": {"in_quanta_of_2e2_over_h_per_nm_of_width": 7.85, "per_area_of_the_cross_section_per_fOhm_m2": 1.33, "the_bulk's_per_fOhm_m2": 1.13, "over_the_bulk's": 1.18, "quanta_with_the_chemical_potential_shifted_by_eV": {"-0.2": 6.86, "-0.1": 7.49, "+0.1": 8.09, "+0.2": 8.46}, "conductivity_over_the_bulk's_if_all_states_had_one_lifetime": 0.94}, "[001]": {"in_quanta_of_2e2_over_h_per_nm_of_width": 7.42, "per_area_of_the_cross_section_per_fOhm_m2": 1.25, "the_bulk's_per_fOhm_m2": 1.05, "over_the_bulk's": 1.19, "quanta_with_the_chemical_potential_shifted_by_eV": {"-0.2": 6.41, "-0.1": 7.04, "+0.1": 7.68, "+0.2": 8.06}, "conductivity_over_the_bulk's_if_all_states_had_one_lifetime": 0.94}}, "density_of_states_at_the_chemical_potential_per_eV_and_atom_of_the_conductor": 0.49, "the_bulk's_density_of_states": 0.323, "work_function_eV": 2.54, "excess_energy_eV_per_atom": 0.52, "excess_energy_per_nominal_surface_J_m2": 1.59}, "PBEsol": {"lengths_scaled_by": 0.9931, "ballistic_conductance_along": {"[011]": {"in_quanta_of_2e2_over_h_per_nm_of_width": 7.76, "per_area_of_the_cross_section_per_fOhm_m2": 1.32, "the_bulk's_per_fOhm_m2": 1.14, "over_the_bulk's": 1.15, "quanta_with_the_chemical_potential_shifted_by_eV": {"-0.2": 6.81, "-0.1": 7.43, "+0.1": 8.25, "+0.2": 8.67}, "conductivity_over_the_bulk's_if_all_states_had_one_lifetime": 0.92}, "[001]": {"in_quanta_of_2e2_over_h_per_nm_of_width": 7.34, "per_area_of_the_cross_section_per_fOhm_m2": 1.25, "the_bulk's_per_fOhm_m2": 1.06, "over_the_bulk's": 1.18, "quanta_with_the_chemical_potential_shifted_by_eV": {"-0.2": 6.33, "-0.1": 6.97, "+0.1": 7.77, "+0.2": 8.18}, "conductivity_over_the_bulk's_if_all_states_had_one_lifetime": 0.92}}, "density_of_states_at_the_chemical_potential_per_eV_and_atom_of_the_conductor": 0.488, "the_bulk's_density_of_states": 0.324, "work_function_eV": 2.64, "excess_energy_eV_per_atom": 0.533, "excess_energy_per_nominal_surface_J_m2": 1.65}, "RPBE": {"lengths_scaled_by": 1.0071, "ballistic_conductance_along": {"[011]": {"in_quanta_of_2e2_over_h_per_nm_of_width": 7.75, "per_area_of_the_cross_section_per_fOhm_m2": 1.3, "the_bulk's_per_fOhm_m2": 1.11, "over_the_bulk's": 1.17, "quanta_with_the_chemical_potential_shifted_by_eV": {"-0.2": 6.64, "-0.1": 7.31, "+0.1": 8.18, "+0.2": 8.56}, "conductivity_over_the_bulk's_if_all_states_had_one_lifetime": 0.94}, "[001]": {"in_quanta_of_2e2_over_h_per_nm_of_width": 7.31, "per_area_of_the_cross_section_per_fOhm_m2": 1.23, "the_bulk's_per_fOhm_m2": 1.03, "over_the_bulk's": 1.19, "quanta_with_the_chemical_potential_shifted_by_eV": {"-0.2": 6.18, "-0.1": 6.86, "+0.1": 7.71, "+0.2": 8.1}, "conductivity_over_the_bulk's_if_all_states_had_one_lifetime": 0.94}}, "density_of_states_at_the_chemical_potential_per_eV_and_atom_of_the_conductor": 0.518, "the_bulk's_density_of_states": 0.344, "work_function_eV": 2.4, "excess_energy_eV_per_atom": 0.404, "excess_energy_per_nominal_surface_J_m2": 1.22}, "PBEsol+SOC": {"lengths_scaled_by": 0.9931, "ballistic_conductance_along": {"[011]": {"in_quanta_of_2e2_over_h_per_nm_of_width": 7.75, "per_area_of_the_cross_section_per_fOhm_m2": 1.32, "the_bulk's_per_fOhm_m2": 1.14, "over_the_bulk's": 1.16, "quanta_with_the_chemical_potential_shifted_by_eV": {"-0.2": 6.8, "-0.1": 7.42, "+0.1": 8.22, "+0.2": 8.37}, "conductivity_over_the_bulk's_if_all_states_had_one_lifetime": 0.922}, "[001]": {"in_quanta_of_2e2_over_h_per_nm_of_width": 7.34, "per_area_of_the_cross_section_per_fOhm_m2": 1.25, "the_bulk's_per_fOhm_m2": 1.05, "over_the_bulk's": 1.19, "quanta_with_the_chemical_potential_shifted_by_eV": {"-0.2": 6.33, "-0.1": 6.97, "+0.1": 7.77, "+0.2": 7.98}, "conductivity_over_the_bulk's_if_all_states_had_one_lifetime": 0.922}}, "density_of_states_at_the_chemical_potential_per_eV_and_atom_of_the_conductor": 0.49, "the_bulk's_density_of_states": 0.324}}, "agreement_on_the_conductance_per_area": {"[011]": {"range_across_methods_as_percent_of_their_mean": 2, "it_is": "above the bulk's in every method"}, "[001]": {"range_across_methods_as_percent_of_their_mean": 2, "it_is": "above the bulk's in every method"}}, "inside_the_film": {"about": "In r²SCAN. The shares of the conductance along [011] weigh each state by its projections on the atoms' spheres, which favour d orbitals.", "layers": 2, "spacings_of_the_top_layers_in_the_bulk_and_here_A": [[2.291, 2.231]], "percent_of_the_conductance_by_layer_from_the_top": [["ZrN", 50.0], ["ZrN", 50.0]]}, "structure_in_r²SCAN": {"repeat_A": [[3.2402, 0.0, 0.0], [0.0, 3.2402, 0.0]], "currents'_directions": {"[011]": [1.0, 0.0, 0.0], "[001]": [0.707, 0.707, 0.0]}, "atoms_A": [["N", 0.0, 0.0, 7.485], ["Zr", 1.62, 1.62, 7.584], ["N", 1.62, 1.62, 9.815], ["Zr", 0.0, 0.0, 9.716]]}, "run_times": ["r²SCAN relaxation of a bulk crystal, in VASP, 2 runs (2 atoms): 19 to 39 s each on 16 vCPUs (AMD EPYC, Intel Xeon).", "r²SCAN bands of a bulk crystal, in VASP (2 atoms): 324 s on 16 vCPUs (Intel Xeon).", "PBEsol relaxation of a bulk crystal, in VASP, 2 runs (2 atoms): 15 to 22 s each on 16 vCPUs (AMD EPYC).", "PBEsol bands of a bulk crystal, in VASP (2 atoms): 155 s on 16 vCPUs (AMD EPYC).", "RPBE relaxation of a bulk crystal, in VASP, 2 runs (2 atoms): 8 to 14 s each on 16 vCPUs (AMD EPYC, Intel Xeon).", "RPBE bands of a bulk crystal, in VASP (2 atoms): 183 s on 16 vCPUs (Intel Xeon).", "PBEsol bands with spin–orbit coupling of a bulk crystal, in VASP (2 atoms): 1,030 s on 16 vCPUs (AMD EPYC).", "PBEsol relaxation of a film, in VASP, 2 runs (4 atoms): 38 to 114 s each on 16 vCPUs (AMD EPYC).", "r²SCAN relaxation of a film, in VASP (4 atoms): 94 s on 16 vCPUs (AMD EPYC).", "r²SCAN single point of a film, in VASP, 2 runs (4 atoms): 154 to 167 s each on 16 vCPUs (AMD EPYC, Intel Xeon).", "r²SCAN bands of a film, in VASP (4 atoms): 311 s on 16 vCPUs (AMD EPYC).", "r²SCAN single point of a bulk crystal, in VASP (2 atoms): 85 s on 16 vCPUs (AMD EPYC).", "PBEsol bands of a film, in VASP (4 atoms): 136 s on 16 vCPUs (Intel Xeon).", "PBEsol single point of a bulk crystal, in VASP (2 atoms): 40 s on 16 vCPUs (AMD EPYC).", "RPBE bands of a film, in VASP (4 atoms): 254 s on 16 vCPUs (AMD EPYC).", "RPBE single point of a bulk crystal, in VASP (2 atoms): 40 s on 16 vCPUs (AMD EPYC).", "PBEsol bands with spin–orbit coupling of a film, in VASP (4 atoms): 834 s on 16 vCPUs (AMD EPYC)."]}